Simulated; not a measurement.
{"formula": "ScRu4Ga3", "space_group": "Pmmm", "property": "relaxed structure and formation energy", "method": {"name": "r²SCAN", "program": "dft", "known_error": "On alloys and other crystals with few anions or none in our tests, it missed measured formation enthalpies by 0.05 eV per atom and volumes by 1.5% on average. Its competing phases and elements may have used one too. Put on one zero, their energies agreed within 0.13 meV per atom in nine of ten, but about one magnetic run in fifty ended in another state."}, "notes": ["A learned potential took the relaxation's first steps, and DFT finished it. No distortion of lower symmetry was looked for, except any that an order of spins or orbitals brings, so the crystal may be unstable against one.", "The hull is built from a list of measured and predicted phases of these elements, in the same method. Most of those were relaxed by a learned potential and then loosely by DFT, which in a few left the potential's cell as it was.", "In our tests the cohesive energies of 22 transition metals missed by 0.4 eV per atom on average, and a compound carries its elements' errors in proportion.", "The states at the Fermi level are averaged over about 0.1 eV.", "A label such as Ru1 counts that element's sites, in the structure's order.", "The formation energy is relative to hcp Sc (ferromagnetic in r²SCAN, unlike the real metal; the moments lower that metal by about 40 meV per Sc atom), hcp Ru and α-Ga.", "Our list of phases has no other structure of this formula, so none was compared.", "The calculation leaves out spin–orbit coupling, which is strong on Ru, and can change or remove the moments, and with them the order and any gap.", "r²SCAN can give a metal moments that are too large, or that the real one lacks, and can choose the wrong order."], "caution": "Some of these results are doubtful; see the notes after them.", "structure": {"cell": {"a": 3.098, "b": 4.26, "c": 8.578}, "sites": [["Sc", "1a", 0, 0, 0], ["Ru", "1f", 0.5, 0.5, 0], ["Ru", "1h", 0.5, 0.5, 0.5], ["Ru", "2s", 0.5, 0, 0.2654], ["Ga", "1c", 0, 0, 0.5], ["Ga", "2r", 0, 0.5, 0.2462]], "relaxed_in": "r²SCAN", "before_relaxation": {"source": "a calculated one from the Alexandria database", "space_group": "Pmmm", "cell": {"a": 3.131, "b": 4.294, "c": 8.651}, "sites": [["Sc", "1a", 0, 0, 0], ["Ru", "1f", 0.5, 0.5, 0], ["Ru", "1h", 0.5, 0.5, 0.5], ["Ru", "2s", 0.5, 0, 0.2648], ["Ga", "1c", 0, 0, 0.5], ["Ga", "2r", 0, 0.5, 0.2458]]}}, "values": {"formation_energy_eV_per_atom": -0.432, "energy_above_hull_meV_per_atom": 25, "cohesive_energy_eV_per_atom": 5.15, "band_gap_eV": 0.0, "states_at_fermi_level_per_eV_per_atom": 0.61, "unenhanced_sommerfeld_coefficient_mJ_per_K2_per_mol_of_atoms": 1.43, "density_g_per_cm3": 9.66, "volume_Å3_per_atom": 14.15, "magnetic_order": "ferromagnetic", "kind_of_order_is_decided_in_this_method": false, "net_moment_μB_per_formula_unit": 1.1, "dimensions_of_bonding": 3, "is_polar": false, "nearest_neighbours_Å": {"Ru–Ga": 2.54, "Sc–Ru": 2.63}, "neighbours": {"Sc": "8 Ru (4 at 2.63 and 4 at 2.75 Å), 4 Ga at 3.00 Å and 2 Sc at 3.10 Å", "Ru1": "4 Ga at 2.62 Å, 4 Sc at 2.63 Å and 6 Ru (2 at 3.10 and 4 at 3.12 Å)", "Ru2": "8 Ga (4 at 2.63 and 4 at 2.67 Å) and 6 Ru (4 at 2.93 and 2 at 3.10 Å)", "Ru3": "6 Ga (2 at 2.54 and 4 at 2.64 Å), 2 Sc at 2.75 Å and 6 Ru (2 at 2.93, 2 at 3.10 and 2 at 3.12 Å)", "Ga1": "8 Ru (4 at 2.54 and 4 at 2.63 Å) and 6 Ga (4 at 3.05 and 2 at 3.10 Å)", "Ga2": "8 Ru (2 at 2.62, 4 at 2.64 and 2 at 2.67 Å), 2 Sc at 3.00 Å and 4 Ga (2 at 3.05 and 2 at 3.10 Å)"}, "lowest_mixture_of_other_formulas": [{"formula": "ScRu6Ga5", "space_group": "Immm", "share_of_atoms": 0.5, "formation_energy_eV_per_atom": -0.425, "structure_is_by_analogy": true}, {"formula": "ScRu3Ga2", "space_group": "P-3m1", "share_of_atoms": 0.5, "formation_energy_eV_per_atom": -0.488, "structure_is_by_analogy": true}], "energy_above_that_mixture_meV_per_atom": 25}, "notes_on_the_results": {"notes": ["The relaxed crystal is itself among the listed phases, one from Alexandria.", "The magnetic order is undecided, since the lowest states are too close to rank with confidence."]}, "run_times": {"relaxation_and_ground_state": ["The learned potential PET-MAD, first guess at the structure, which DFT may not use (8 atoms): 10 s on 4 vCPUs (AMD EPYC).", "r²SCAN single point, 9 runs: from 10 s (8 atoms, 288 k-points, light settings) to 45 s (16 atoms, 128 k-points, spin-polarised, light settings) on 4 vCPUs (AMD EPYC), summing to 3.4 min.", "r²SCAN single point, 2 runs (spin-polarised): 10 s (8 atoms, 704 k-points) and 36 s (16 atoms, 352 k-points) on 16 vCPUs (AMD EPYC).", "r²SCAN relaxation (8 atoms, 324 k-points, spin-polarised, 4 steps): 12 s on 16 vCPUs (AMD EPYC).", "r²SCAN single point, 11 runs (16 atoms, spin-polarised, light settings): from 26 s to 78 s (both of those: 144 k-points) on 16 vCPUs (AMD EPYC), summing to 7.8 min.", "r²SCAN single point, 2 runs (16 atoms, 128 k-points, spin-polarised, light settings): 2.5 to 4.2 min each on 4 vCPUs (AMD EPYC).", "r²SCAN single point with band energies (8 atoms, 704 k-points, bands at 345 k-points, spin-polarised): 20 s on 16 vCPUs (AMD EPYC).", "Together these used 3.1 vCPU-hours."]}}